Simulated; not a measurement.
{"formula": "BaC2O2N2", "space_group": "R-3c", "property": "refractive index and optical absorption", "method": {"name": "r²SCAN by independent particles, moved to HSE06's gap, without excitons, local fields, phonons or spin–orbit coupling", "program": "dft", "known_error": "In our tests on 54 crystals with direct gaps over 1.2 eV, it missed the refractive index measured below the gap by 3% on average, while Abbe numbers were about a quarter too high, and absorption near the edge was often only half the measured."}, "notes": ["Local fields, which are strong in a molecule or a molecular ion, would lower the index most along its bonds, and can halve the birefringence, though they hardly changed a carbonate's.", "Coordinates of k are in the reciprocal axes of the conventional cell.", "The remaining notes are on the crystal's structure and ground state.", "The gap in r²SCAN is typically 20 to 30% too narrow, by our tests."], "values": {"refractive_index_at_long_wavelengths": 1.78, "electronic_permittivity": 3.15, "refractive_index_at_589_nm": 1.81, "refractive_index_at_589_nm_by_polarisation": {"across c": 1.9, "along c": 1.59}, "birefringence_at_long_wavelengths": 0.286, "birefringence_at_589_nm": 0.31, "abbe_number": 37, "onset_of_direct_absorption_at_1_per_μm_eV": 6.04, "onset_above_band_gap_eV": 0.04, "onset_of_direct_absorption_at_10_per_μm_eV": 6.09, "direct_absorption_at_589_nm_per_μm": 0, "efficiency_of_an_ideal_solar_cell_0.5_μm_thick_by_direct_absorption_percent": 0.0}, "structure": {"cell": {"a": 7.101, "c": 40.674}, "sites": [["Ba", "6a", 0, 0, 0.25], ["Ba", "12c", 0, 0, 0.1498], ["C", "36f", 0.038, 0.2023, 0.4621], ["O", "36f", 0.0068, 0.2685, 0.703], ["N", "36f", 0.0391, 0.2107, 0.5385]], "relaxed_in": "r²SCAN", "starting_structure": "a calculated one from the Materials Project"}, "ground_state": {"method": "r²SCAN", "program": "dft", "energy_above_hull_meV_per_atom": 0, "magnetic_order": "none"}, "notes_on_the_results": {"notes": ["Every transition is moved up by 0.94 eV, which makes the least direct gap 6.04 eV, as in HSE06. The band gap in HSE06 is 6.00 eV, and without phonons nothing is absorbed between the two.", "The transition across r²SCAN's least direct gap, at the zone-boundary point k = (0, 0.5, 1), is weak: its Kane energy 2|p|²/m is 0.30 eV, as a mean over polarisations (0.39 across c and 0.13 along c). That is summed over the 2 transitions within about 0.03 eV of the lowest. The first transition at that point whose mean Kane energy is 1 eV or more lies 0.12 eV higher. But absorption is strong just above that gap, so the transition across the least direct gap doesn't describe the edge.", "Up to 13 eV, the mean ε₂, smoothed, has peaks of 6.1 at 6.4 eV, 6.6 at 6.8 eV and 2.2 at 10.3 eV.", "The onsets share the error of HSE06's gap. In our tests on crystals other than halides to which it gave 4 to 6 eV, HSE06 missed 14 measured band gaps by 0.4 eV on average, nearly always too narrow, and 28 edges of absorption by as much, either way.", "The remaining notes are on the crystal's structure and ground state.", "An estimate puts this formula's other structure higher. It rests on a stored DFT result in the DFT code's r²SCAN+rVV10, shifted by a fit to the scale of the DFT code's r²SCAN. Only the shift depends on a structure that a learned potential relaxed."]}, "run_times": {"this_property": ["HSE06 single point with band energies (42 atoms, 16 k-points, bands at 1 k-point): 39 s on 16 vCPUs (Intel Xeon).", "r²SCAN single point with independent-particle optics, 2 runs (42 atoms, 32 k-points): 38 s (1 k-point for the optics, 109 empty bands) and 22 min (156 empty bands) on 4 vCPUs (AMD EPYC).", "Together these used 1.7 vCPU-hours."]}}